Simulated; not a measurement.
{"formula": "HgCdS2", "space_group": "I-42d", "property": "electric field gradients and quadrupole couplings", "method": {"name": "r²SCAN+rVV10", "program": "dft", "known_error": "These runs use's own PAW data, which differ from the ground state's."}, "notes": ["The gradients are for atoms at rest. Vzz is the tensor's principal value of largest size. A coupling is the size of eQVzz/h, for the isotope's tabulated quadrupole moment Q (Stone, IAEA, INDC(NDS)-0833, 2021).", "Spin–orbit coupling is left out, which can move the gradients at and beside Hg. In our tests it moved some heavy elements' by next to nothing, and Bi's in Bi₂Se₃ by over half.", "We haven't compared a gradient at Hg with measurement, so the known error doesn't cover it.", "The remaining notes are on the crystal's structure and ground state.", "Without spin–orbit coupling, a narrow gap in r²SCAN+rVV10 of a compound of Sb, Te, Hg or Tl can be too wide as well as too narrow."], "caution": "Some of these results are doubtful; see the notes after them.", "values": {"sites": {"Hg": {"Vzz_1e21_V_per_m2": 0.23, "asymmetry": 0.0, "Vzz_axis": "along c", "isotope": "201Hg", "quadrupole_coupling_size_MHz": 2.12, "highest_NQR_line_MHz": 1.06}, "Cd": {"Vzz_1e21_V_per_m2": -0.3, "asymmetry": 0.0}, "S": {"Vzz_1e21_V_per_m2": -2.59, "asymmetry": 0.97, "isotope": "33S", "quadrupole_coupling_size_MHz": 4.35, "highest_NQR_line_MHz": 2.5}}}, "structure": {"cell": {"a": 5.866, "c": 11.767}, "sites": [["Hg", "4a", 0, 0, 0], ["Cd", "4b", 0, 0, 0.5], ["S", "8d", 0.2535, 0.25, 0.125]], "relaxed_in": "r²SCAN+rVV10", "starting_structure": "a calculated one from the Alexandria database"}, "ground_state": {"method": "r²SCAN+rVV10", "program": "dft", "energy_above_hull_meV_per_atom": 26, "magnetic_order": "none"}, "notes_on_the_results": {"notes": ["Where the asymmetry is near 1, Vzz's sign and axis say little."]}, "run_times": {"this_property": ["r²SCAN+rVV10 single point with electric field gradients (8 atoms, 200 k-points): 27 s on 4 vCPUs (Intel Xeon)."]}}